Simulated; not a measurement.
{"formula": "CaSb2", "space_group": "P2_1/m", "property": "phonon-limited electrical resistivity", "method": {"name": "Harmonic phonons and their coupling to the electrons by linear response in r²SCAN, without spin–orbit coupling, and then the Boltzmann equation, whose result our own script scales to the converged plasma energy", "program": "dft", "known_error": "In our tests it gave 0.35 to 1.6 times the measured resistivities of 37 compounds, and typically 0.85 times."}, "notes": ["The mesh of phonons stands for a supercell 11 Å wide. The electrons' smearing of 0.4 eV, with which the phonons were calculated, can hide a weak charge-density wave. For the sums over the Fermi surface, the phonons and their coupling were interpolated onto a much denser mesh.", "The resistivity that is given without an axis is the inverse of the conductivity's mean over directions, the mean free path is a mean too, and the plasma energy a root mean square.", "In our tests on 20 superconductors, λ in r²SCAN was typically 1.5 times the value inferred from experiment."], "caution": "Some of these results are doubtful; see the notes after them.", "values": {"resistivity_300K_microohm_cm": 170, "principal_resistivity_300K_microohm_cm": [130, 140, 360], "directions_of_principal_resistivity": ["along b", "at 3° to a", "at 20° to c"], "resistivity_rise_300K_percent_per_K": 0.34, "resistivity_77K_microohm_cm": 37, "resistivity_of_8nm_wire_along_best_of_three_axes_300K_microohm_cm": 180, "current_weighted_mean_free_path_300K_nm": 5.1, "drude_lifetime_300K_fs": 7.5, "electronic_thermal_conductivity_by_wiedemann_franz_300K_W_per_m_K": 4.4, "plasma_energy_eV": 2.0, "principal_plasma_energy_eV": [1.1, 2.2, 2.3], "directions_of_principal_plasma_energy": ["at 17° to c", "along b", "along a"], "root_mean_square_fermi_speed_1e6_m_per_s": 0.51, "states_of_both_spins_at_fermi_level_per_eV_per_atom": 0.17, "electron_phonon_coupling_lambda": 0.57, "transport_electron_phonon_coupling": 0.6, "phonon_energy_below_which_half_of_the_transport_coupling_lies_meV": 7.0, "phonon_energy_below_which_half_of_the_resistivity_at_77K_lies_meV": 6.6}, "measured": ["Measured: electron–phonon coupling constant 0.458 (monoclinic, single crystal, by McMillan's formula, specific heat and Tc)."], "structure": {"cell": {"a": 4.724, "b": 4.187, "c": 9.069, "beta": 106.37}, "sites": [["Ca", "2e", 0.0635, 0.25, 0.2148], ["Sb", "2e", 0.4825, 0.25, 0.8843], ["Sb", "2e", 0.7038, 0.25, 0.4824]], "relaxed_in": "r²SCAN+rVV10", "starting_structure": "a calculated one from the Materials Project"}, "ground_state": {"method": "r²SCAN+rVV10", "program": "dft", "energy_above_hull_meV_per_atom": 0, "magnetic_order": "none"}, "notes_on_the_results": {"notes": ["A separate calculation in PBEsol, with spin–orbit coupling, gave 36 μΩ cm at 300 K, so either value may be well off.", "The values aren't for the structure given, but for the one to which it relaxes again in r²SCAN without dispersion forces, where its volume is 2.4% larger.", "The density of states is averaged over much less than 0.1 eV, and a mean over that range differs from it.", "In μΩ cm, the resistivity is 1207 times the transport coupling, λ_tr, over the square of the plasma energy in eV, times 0.99 for how fully 300 K excites the phonons, and times 0.91 for the rest: the current favours the states that scatter least, and the bands change within kT of the Fermi level. The rise with temperature and the value at 77 K are by Ziman's formula, which at 77 K lay 10 to 80% above the full Boltzmann equation in our tests.", "The wire is a square one along b, the best of three directions at right angles, whose walls scatter every electron diffusely. Wires in other directions may differ: in our two tests on cubic metals, they gave up to 7% more in NiAl, and about twice as much in ReO₃.", "The mean free path isn't scaled to the converged plasma energy, and its convergence with the mesh for the Fermi surface wasn't checked. With an eighth of the points on the mesh for the Fermi surface, the resistivity comes out 3% lower, and changes by up to 4% along single directions, and the wire's differs by 2%. The full mesh's density of states is within 3% of the converged one. The phonons' own mesh wasn't refined. The phonons were calculated directly at none of the wavevectors that would double the primitive cell, so an instability there could be missed."]}, "run_times": {"this_property": ["r²SCAN single point, 2 runs (6 atoms): 5 s (48 k-points) and 19 s (528 k-points) on 4 vCPUs (AMD EPYC).", "r²SCAN relaxation (6 atoms, 224 k-points, 7 steps): 9 s on 16 vCPUs (AMD EPYC).", "r²SCAN DFPT electron–phonon coupling with its ground state, Boltzmann resistivity and Eliashberg equations (6 atoms, 243 k-points, 9-point q-mesh, 4,608-point fine k- and q-mesh): 39 min on 60 vCPUs (Intel Xeon).", "Together these used 39 vCPU-hours."]}}